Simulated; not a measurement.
{"formula": "Y3NbO7", "space_group": "P-1", "property": "large polarons", "method": {"name": "r²SCAN, by Fröhlich's model and Feynman's solution of it, from the band masses, the Born charges and the vibrations at Γ", "program": "dft", "known_error": "In our tests on six simple semiconductors and halides, the electrons' coupling lay within 20% of the value that follows from measurements in five (listed by Devreese, arXiv:cond-mat/0004497) and was half of it in CuCl (whose measured phonon we took from memory), and holes, edges of d or f bands and compounds of Pb, Bi or Po weren't tested."}, "notes": ["Masses are in electron masses, at the polar phonons' energy from each band edge, and α is the Fröhlich coupling. The model leaves out short-range forces, which can trap a carrier whatever its α.", "Here k is in the reciprocal vectors of the cell that is given.", "The remaining notes are on the crystal's structure and ground state.", "In a wide-gap oxide of Ti, V, Nb, Ta, Mo or W, the gap in r²SCAN is typically 0 to 15% below the measured edge of absorption, by our tests."], "values": {"electron_frohlich_coupling": 4.64, "electron_polaron_binding_meV": 350, "electron_polaron_mass_m_e": null, "hole_frohlich_coupling": null, "hole_polaron_binding_meV": null, "hole_polaron_mass_m_e": null, "mean_longitudinal_polar_phonon_meV": 70}, "structure": {"cell": {"a": 6.328, "b": 6.446, "c": 7.542, "alpha": 73.21, "beta": 89.73, "gamma": 82.41}, "sites": [["Y", "2i", 0.2639, 0.4577, 0.3912], ["Y", "2i", 0.2634, 0.4631, 0.8838], ["Y", "2i", 0.4546, 0.993, 0.2499], ["Nb", "1a", 0, 0, 0], ["Nb", "1b", 0, 0, 0.5], ["O", "2i", 0.0745, 0.6672, 0.6053], ["O", "2i", 0.0785, 0.6774, 0.0528], ["O", "2i", 0.0877, 0.9574, 0.2617], ["O", "2i", 0.2904, 0.0683, 0.5174], ["O", "2i", 0.2914, 0.0711, 0.9494], ["O", "2i", 0.4427, 0.3476, 0.1649], ["O", "2i", 0.4602, 0.3608, 0.6594]], "relaxed_in": "r²SCAN", "starting_structure": "a guess, made by putting other elements into another crystal's structure, and relaxing or resizing it with learned potentials"}, "ground_state": {"method": "r²SCAN", "program": "dft", "energy_above_hull_meV_per_atom": 7, "magnetic_order": "none"}, "notes_on_the_results": {"notes": ["ε∞ is 4.43 and ε₀ is 37.6, and 1/ε∞ − 1/ε₀, as a mean over directions, is 0.198. The longitudinal polar modes that screen most lie between 39 and 92 meV.", "Electrons, at the zone-boundary point k = (0.5, 0, 0): the conductivity mass is 2.2, and α uses ⟨√m⟩² = 2.8. Summed over the polar modes, α is 4.64, and with a mean phonon of 70 meV the length √(ħ/2mω) is 4.4 Å. The polaron is bound by 350 meV, and its mass is 13. With the band's anisotropy, the coupling adds to the polaron's mass, to first order, as α = 6.42 would in a round band. By direction and band, the masses run from about 0.98 to 33 or more, so one mass stands for them only roughly. The polaron's mass counts as no value, since at so strong a coupling it rises steeply with any error in α, and the carrier may trap itself. Many carriers would lie further from the edge than the band was followed, so the conductivity mass and the polaron's mass are rough. At Γ the conduction bands are within 0.03 eV of this edge, which a parabola with that conductivity mass wouldn't be, so the electrons' values are rough.", "Holes, at Γ: the conductivity mass is 3.4, and α uses ⟨√m⟩² = 3.2. Summed over the polar modes, α is 5.05, and with a mean phonon of 70 meV the length √(ħ/2mω) is 4.1 Å. The polaron is bound by 384 meV, and its mass is 25. With the band's anisotropy, the coupling adds to the polaron's mass, to first order, as α = 7.23 would in a round band. By direction and band, the masses run from about 0.64 to 13 or more, so one mass stands for them only roughly. The polaron's mass is unsure, since at so strong a coupling it rises steeply with any error in α, and the carrier may trap itself. Many carriers would lie further from the edge than the band was followed, so the conductivity mass and the polaron's mass are rough. None of these numbers for the holes counts as a value, since in r²SCAN another valley at a point near k = (0.44, 0.22, −0.17), or a flat stretch of the band, lies within 0.05 eV of their edge, and the model leaves that out.", "Each band within 0.12 eV of an edge is calculated out to 0.4 Å⁻¹ from it, and interpolated smoothly between the calculated directions. The conductivity mass is from the carriers' mean squared speed in those bands, by Boltzmann's weights. Their kT is set to two fifths of the phonons' energy, so that a parabolic band's current would be carried at that energy.", "For the coupling and the range of masses, a band is taken as a parabola in each direction, which understates α and the polaron's mass where it flattens further out. Where it doesn't reach the phonons' energy, the parabola is fitted where it comes nearest to that, and is rough. In the coupling, a split-off band counts by its Boltzmann factor at 300 K, or is left out if it's over 0.04 eV away and flat in some direction. A polaron's mass is the conductivity mass times the factor that Feynman's whole solution gives for the ellipsoid that best fits its band."]}, "run_times": {"this_property": ["r²SCAN DFPT Γ-point phonons, permittivity and Born charges with their ground state (22 atoms, 36 k-points, further k-points of its own for the field's response): 71 s on 16 vCPUs (AMD EPYC).", "r²SCAN single point with band energies, 7 runs (22 atoms, 36 k-points): from 5 s (bands at 15 k-points) to 19 s (bands at 189 k-points) on 16 vCPUs, summing to 77 s.", "r²SCAN single point with band energies (22 atoms, 36 k-points, bands at 1 k-point): 17 s on 4 vCPUs (AMD EPYC).", "Together these used 41 vCPU-minutes."]}}